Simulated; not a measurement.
{"formula": "CaMg3Cu8", "space_group": "R3m", "property": "Bader charges", "method": {"name": "r²SCAN, with Bader's analysis of the density", "program": "our DFT code", "known_error": "In our tests on over 100 crystals, our DFT code's and VASP's mean charges of an element differed by 0.01 e in the median, and by about 0.3 e at most, in perchlorates, where our DFT code's match a calculation with all the electrons."}, "notes": ["Sites are numbered by element in the order of the structure's list, and are given only where an element's atoms differ by 0.05 e or more.", "A Bader charge is not an oxidation state: in a salt it's usually smaller, and in an alloy it also counts how the atoms share the space.", "Our own script averages the atoms' charges, and gives any maximum of the density on a bond between two like atoms of a non-metal or metalloid to those atoms.", "Electrons between the atoms, as in an electride, count as an atom's unless the density has a maximum there."], "structure": {"cell": {"a": 4.985, "c": 24.674}, "sites": [["Ca", "3a", 0, 0, 0], ["Mg", "3a", 0, 0, 0.1285], ["Mg", "3a", 0, 0, 0.4981], ["Mg", "3a", 0, 0, 0.6173], ["Cu", "3a", 0, 0, 0.3112], ["Cu", "3a", 0, 0, 0.8121], ["Cu", "9b", 0.1661, 0.8339, 0.3977], ["Cu", "9b", 0.1677, 0.8323, 0.8935]], "relaxed_in": "r²SCAN", "starting_structure": "a calculated one from the Alexandria database"}, "values": {"mean_charges_e": {"Ca": 1.29, "Mg": 1.53, "Cu": -0.73}, "charges_of_unlike_sites_e": {"Mg1": 1.53, "Mg2": 1.56, "Mg3": 1.49, "Cu1": -0.7, "Cu2": -0.75, "Cu3": -0.68, "Cu4": -0.79}, "mean_basin_volumes_Å3": {"Ca": 12.6, "Mg": 6.5, "Cu": 18.1}}, "ground_state": {"method": "r²SCAN", "program": "our DFT code", "energy_above_hull_meV_per_atom": 4, "magnetic_order": "none"}, "run_times": {"this_property": ["Our DFT code, r²SCAN single point with Bader charges (12 atoms, 500 k-points): 48 s on 4 vCPUs (AMD EPYC)."]}}